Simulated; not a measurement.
{"formula": "Zr2NbSn", "space_group": "P4/mmm", "property": "Bader charges", "method": {"name": "r²SCAN, with Bader's analysis of the density", "program": "our DFT code", "known_error": "In our tests on over 100 crystals, our DFT code's and VASP's mean charges of an element differed by 0.01 e in the median, and by about 0.3 e at most, in perchlorates, where our DFT code's match a calculation with all the electrons."}, "notes": ["A Bader charge is not an oxidation state: in a salt it's usually smaller, and in an alloy it also counts how the atoms share the space.", "Our own script averages the atoms' charges, and gives any maximum of the density on a bond between two like atoms of a non-metal or metalloid to those atoms.", "Electrons between the atoms, as in an electride, count as an atom's unless the density has a maximum there.", "The values leave out spin–orbit coupling."], "values": {"mean_charges_e": {"Zr": 0.9, "Nb": -0.56, "Sn": -1.24}, "mean_basin_volumes_Å3": {"Zr": 17.3, "Nb": 23.0, "Sn": 27.3}}, "structure": {"cell": {"a": 3.639, "c": 6.404}, "sites": [["Zr", "2g", 0, 0, 0.2414], ["Nb", "1c", 0.5, 0.5, 0], ["Sn", "1d", 0.5, 0.5, 0.5]], "relaxed_in": "r²SCAN", "starting_structure": "a calculated one from the Alexandria database"}, "ground_state": {"method": "r²SCAN", "program": "our DFT code", "energy_above_hull_meV_per_atom": 90, "magnetic_order": "none"}, "run_times": {"this_property": ["Our DFT code, r²SCAN single point with Bader charges (4 atoms, 2,366 k-points): 26 s on 4 vCPUs (Intel Xeon)."]}}